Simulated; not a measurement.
{"formula": "Cs3Na2PuCl9", "space_group": "P-3m1", "property": "magnetic ground state among collinear orders", "method": {"name": "r²SCAN+rVV10", "program": "dft", "known_error": "On compounds of Ce, Yb and the actinides in our tests, it told rightly whether a magnet has a net moment or is an antiferromagnet in 29 of 41, and gave moments to 30 of 43 that have no magnetic order."}, "notes": ["The moments are spins alone, and a site's is that within a sphere whose radius is about 0.4 of its atom's shortest bond.", "The values with spin–orbit coupling rest on a further run, with no atom moved and the spins started along c. All the others leave it out. A small change in an actinide's spin doesn't show that the coupling matters little.", "A partly filled 5f shell has several states in r²SCAN, and a calculation can end in one that is up to 0.1 eV per atom above the lowest, with another gap and another ranking of the magnetic orders.", "The moments on plutonium are the spins alone, without the orbital moment, which opposes the spin and is usually as large or larger. The real moments on plutonium, and their order, may be quite different, or they may vanish.", "r²SCAN puts the filled 5f levels of plutonium too high and the empty ones too low, so the real gap may be much wider than r²SCAN's, as it was by 1.5 to 2 eV in our tests of three dioxides.", "The ground state's two gaps alone don't show whether spin–orbit coupling has inverted the bands."], "caution": "Some of these results are doubtful; see the notes after them.", "values": {"magnetic_order": "ferromagnetic", "kind_of_order_is_decided_in_this_method": false, "net_moment_μB_per_formula_unit": 4.0, "magnetisation_T": 0.1, "site_moments_μB": {"Pu": 3.85}, "with_spin_orbit": {"sizes_of_spin_moments_μB": {"Pu": 3.66}, "net_spin_moment_μB_per_formula_unit": 3.84}, "without_it_on_the_same_k_points": {"sizes_of_spin_moments_μB": {"Pu": 3.85}, "net_spin_moment_μB_per_formula_unit": 4.0}, "list_of_orders": [{"order": "spins opposed in 2/3 of the Pu–Pu pairs at 7.52 Å and none at 9.43 Å", "energy_meV_per_magnetic_atom": -0.1}, {"order": "spins opposed in 2/3 of the Pu–Pu pairs at 7.52 Å and all at 9.43 Å", "energy_meV_per_magnetic_atom": 0.0}, {"order": "parallel spins", "energy_meV_per_magnetic_atom": 0}, {"order": "spins opposed in none of the Pu–Pu pairs at 7.52 Å and all at 9.43 Å", "energy_meV_per_magnetic_atom": 0.0}]}, "structure": {"cell": {"a": 7.521, "c": 9.43}, "sites": [["Cs", "1a", 0, 0, 0], ["Cs", "2d", "1/3", "2/3", 0.2828], ["Na", "2d", "1/3", "2/3", 0.8486], ["Pu", "1b", 0, 0, 0.5], ["Cl", "3e", 0.5, 0, 0], ["Cl", "6i", 0.1618, 0.8382, 0.6604]], "relaxed_in": "r²SCAN+rVV10", "starting_structure": "a calculated one from the Alexandria database"}, "ground_state": {"method": "r²SCAN+rVV10", "program": "dft", "energy_above_hull_meV_per_atom": 35}, "notes_on_the_results": {"notes": ["By their coarse meshes of k-points, the list's energies can be several meV off.", "The magnetic order is undecided, since the lowest states are too close to rank with confidence. One of them has opposed spins and no net moment, and the values are for another. The spins lie 7.5 Å or more apart and hardly couple, so they would be paramagnetic at all but the lowest temperatures.", "No state is clearly lower than this one, of those found from four collinear starts. The list's distances and energies, per Pu, are from rougher runs with fewer k-points, on the structure relaxed from parallel spins. With the full k-points, and relaxed only where that promised a gain, the best other state lies 0.1 meV per Pu lower. That is so slight that parallel spins are shown by convention."]}}